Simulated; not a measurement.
{"formula": "Ca3Rh2", "space_group": "R-3", "property": "optical response and colour of a metal", "method": {"name": "r²SCAN", "program": "dft", "known_error": "In our tests on 21 metals, its reflectance near 633 nm missed the measured one by 4 percentage points in the median, but by 19 to 28 in copper, TiN and AuAl₂, and in an earlier test by 38 in VN."}, "notes": ["The spectrum is that of independent particles, without local fields or spin–orbit coupling. The free electrons' damping isn't calculated, but taken as 0.1 eV. The transitions between bands are smeared by 0.1 eV, and their lifetimes, which would smooth peaks and dips, are left out.", "A reflectance is a flat surface's at normal incidence, and the colour is that of its mirror reflection in daylight. They and ε are means over polarisations. The film is free-standing and has that mean ε, and the sunlight is AM1.5G. The sphere is far smaller than the wavelength, and a value for a range is a mean over photon energy. The dip is the lowest clear local minimum from 390 to 750 nm, and its place is only rough.", "The lowest plasmon is taken as the first energy at which ε₁ rises through zero with an ε₂ under 2, or under 5 if that zero is sharp. The strongest peak of energy loss can lie far higher. Over 8 eV ε₁ often grazes zero, so the plasmon can be many eV wide, and another zero could have counted. Its energy hasn't been tested against measurement."], "structure": {"cell": {"a": 8.758, "c": 16.361}, "sites": [["Ca", "3a", 0, 0, 0], ["Ca", "6c", 0, 0, 0.204], ["Ca", "18f", 0.0112, 0.2646, 0.5923], ["Rh", "18f", 0.0196, 0.6056, 0.5663]], "relaxed_in": "r²SCAN", "starting_structure": "a calculated one from the Open Quantum Materials Database"}, "values": {"unscreened_plasma_energy_of_free_electrons_eV": 2.03, "least_unscreened_plasma_energy_over_polarisations_eV": 1.91, "polarisation_of_plasmon_and_onset": "along c", "lowest_plasmon_eV": 9.84, "interband_onset_eV": null, "reflectance_percent": {"450 nm": 45, "550 nm": 47, "633 nm": 49, "650 nm": 50}, "permittivity_at_633_nm": {"ε1": -1.0, "ε2": 13}, "dip_in_reflectance": {"wavelength_nm": 440, "reflectance_percent": 45}, "interband_ε2": {"0.5 eV": 47, "0.75 eV": 32, "1 eV": 31, "1.25 eV": 24, "1.5 eV": 20, "2 eV": 13, "3 eV": 11, "5 eV": 3.3}, "plasmonic_quality_−ε1/ε2_at_633_nm": 0.08, "colour_CIELAB": {"L*": 75, "a*": 0, "b*": 2, "C*": 2}, "sunlight_absorbed_by_an_opaque_piece_percent": 46, "daylight_through_a_10_nm_film_percent": 33, "width_of_hyperbolic_range_eV": 0.0, "absorption_of_a_small_sphere_in_water_um2_per_um3": {"400 to 700 nm": 21, "700 to 1350 nm": 6.6}, "mean_interband_ε2_from_800_to_2500_nm": 29}, "ground_state": {"method": "r²SCAN", "program": "dft", "energy_above_hull_meV_per_atom": 63, "magnetic_order": "none"}, "notes_on_the_results": {"notes": ["The free electrons' plasma energy is 2.03 eV (1.9 across c and 2.3 along c). The plasmon is given for light polarised along c, where the crystal conducts best. With the transitions between bands, the lowest plasmon lies at 9.84 eV, where that polarisation's ε₁ rises through zero and ε₂, with the free electrons' part, is 0.82.", "For light polarised along c, the ε₂ of the transitions between bands is already over 1 at 0.3 eV, the lowest energy that is looked at, so no onset is given. A clear window, in which it stays under 1 just above the plasmon, is looked for only where the plasmon lies under 5 eV.", "At 633 nm, by axis, ε is 0.59 + 13i across c and −4.3 + 13i along c. Depending on the polarisation, it reflects 46% across c and 55% along c, a contrast of 8 points by the unrounded values.", "The absorption of a small sphere of it in water has no strong, clear peak between 0.5 and 5 eV, but rises to 139 μm² per μm³ by 5 eV. The sphere's plasmon needs ε₁ near −3.5 and a small ε₂.", "From 0.47 eV to 1.12 eV, ε₁ is negative for one polarisation and positive for another, and that is the widest of several such stretches. But to count as hyperbolic it has to be larger in size than ε₂ in both, and no such range is 0.05 eV wide. Within that stretch it comes nearest at 0.80 eV, where ε is 8.5 + 33i across c and −8.8 + 30i along c."]}, "run_times": {"this_property": ["r²SCAN single point with independent-particle optics (15 atoms, 175 k-points, 273 bands, k·p interpolation between the k-points): 60 s on 16 vCPUs (AMD EPYC)."]}}